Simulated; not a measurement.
{"formula": "CsBiNb2O7", "space_group": "Pmc2_1", "property": "phonon spectrum", "method": {"name": "harmonic phonons by finite displacements in r²SCAN", "program": "The DFT code for the forces and phonopy 4.13 for the dynamical matrices, with our own scripts for the force constants, their interpolation and the sums", "known_error": "In our tests of r²SCAN on insulators without moments, the highest optical frequency at Γ, without any longitudinal shift, was typically 1.3% from the measured one (91 crystals) and the entropy at 298 K 1.2% (62), with nine in ten within about 6 and 4%, but one soft polar mode was 30% too low. Those tests had phonopy's usual interpolation, and not this one, which hasn't been tested against measurement. It's least sure for the softest sound waves, which it can make too stiff or too soft, and so for the displacements, above all in layers, chains or molecules."}, "notes": ["The force constants are from frozen waves at 8 distinct wavevectors, on a superlattice that is at least 10 Å across. 2 further waves were calculated apart, and the interpolation doesn't use them.", "The LO–TO splitting is from Born charges and ε∞ found by perturbation theory with r²SCAN.", "The sums over the modes are given whether or not the crystal survives to each temperature, and leave out anharmonicity and thermal expansion.", "An instability between the calculated wavevectors could be missed, as could a weak one to a uniform strain.", "The Debye temperature is that of a Debye spectrum with the same mean frequency, and can lie far from the usual one, which rests on the sound waves.", "Wavevectors q are in the reciprocal axes of the conventional cell.", "The vibrations are calculated without spin–orbit coupling, which can shift them with such heavy atoms."], "values": {"has_imaginary_modes": false, "highest_frequency_cm-1": 945, "optical_frequencies_at_gamma_cm-1": [41, 49, 55, 59, 61, 80, 81, 86, 91, 92, 95, 104, 120, 129, 131, 141, 147, 155, 157, 158, 171, 181, 191, 198, 209, 214, 221, 232, 233, 237, 238, 276, 289, 294, 313, 324, 333, 337, 338, 347, 351, 361, 383, 387, 416, 418, 418, 436, 446, 468, 506, 537, 540, 540, 542, 559, 576, 773, 787, 868, 881, 894, 945], "frequencies_at_zone_boundary_cm-1": {"q = (1/2, 0, 0)": [24, 24, 41, 42, 42, 43, 60, 61, 82, 84, 86, 90, 93, 96, 106, 119, 130, 135, 142, 146, 155, 157, 160, 169, 185, 191, 198, 207, 214, 222, 234, 234, 236, 238, 276, 289, 294, 314, 328, 333, 338, 339, 347, 351, 361, 383, 387, 416, 418, 436, 446, 468, 474, 506, 537, 540, 542, 543, 569, 576, 771, 788, 886, 889, 942, 944], "q = (1/2, 1/2, 0)": [41, 47, 49, 55, 59, 62, 69, 73, 75, 79, 91, 91, 106, 117, 121, 128, 138, 141, 153, 158, 162, 172, 176, 188, 188, 194, 198, 233, 233, 241, 242, 263, 280, 290, 292, 292, 304, 305, 305, 311, 316, 328, 345, 358, 370, 388, 389, 396, 403, 407, 433, 445, 453, 490, 534, 560, 578, 578, 739, 739, 752, 756, 886, 887, 891, 892], "q = (0, 1/2, 0)": [42, 44, 53, 55, 55, 62, 69, 74, 75, 80, 92, 94, 95, 114, 122, 132, 137, 142, 152, 158, 158, 175, 178, 190, 190, 193, 198, 234, 236, 241, 241, 268, 278, 292, 294, 294, 296, 298, 305, 311, 314, 332, 345, 356, 371, 384, 394, 397, 403, 407, 434, 444, 453, 491, 534, 560, 578, 578, 733, 736, 762, 762, 874, 875, 900, 900], "q = (0, 1/2, 1/2)": [43, 43, 44, 44, 56, 56, 63, 63, 86, 86, 100, 100, 104, 104, 107, 107, 124, 124, 152, 152, 155, 155, 175, 175, 214, 214, 229, 229, 244, 244, 245, 245, 276, 276, 293, 293, 312, 312, 321, 321, 337, 337, 358, 358, 390, 390, 400, 400, 423, 423, 423, 423, 517, 517, 524, 524, 549, 549, 734, 734, 744, 744, 873, 873, 888, 888], "q = (1/2, 1/2, 1/2)": [44, 44, 44, 44, 55, 55, 62, 62, 90, 90, 94, 94, 105, 105, 107, 107, 135, 135, 140, 140, 164, 164, 171, 171, 219, 219, 224, 224, 242, 242, 245, 245, 280, 280, 291, 291, 315, 315, 317, 317, 339, 339, 356, 356, 387, 387, 403, 403, 421, 421, 425, 425, 517, 517, 524, 524, 548, 548, 737, 737, 741, 741, 880, 880, 882, 882], "q = (0, 0, 1/2)": [46, 46, 54, 54, 65, 65, 70, 70, 73, 73, 84, 84, 103, 103, 128, 128, 149, 149, 154, 154, 166, 166, 179, 179, 183, 183, 218, 218, 250, 250, 251, 251, 263, 263, 285, 285, 298, 298, 307, 307, 328, 328, 346, 346, 384, 384, 390, 390, 416, 416, 417, 417, 524, 524, 539, 539, 549, 549, 736, 736, 764, 764, 874, 874, 901, 901], "q = (1/2, 0, 1/2)": [46, 46, 54, 54, 67, 67, 72, 72, 72, 72, 80, 80, 112, 112, 123, 123, 148, 148, 154, 154, 172, 172, 172, 172, 183, 183, 215, 215, 247, 247, 251, 251, 270, 270, 282, 282, 299, 299, 306, 306, 330, 330, 343, 343, 383, 383, 393, 393, 414, 414, 418, 418, 523, 523, 539, 539, 549, 549, 739, 739, 757, 757, 889, 889, 890, 890]}, "dispersion_cm-1": {"(ζ, 0, 0)": {"ζ = 0": [0, 0, 0, 41, 49, 55, 59, 80, 81, 82, 86, 91, 93, 95, 104, 120, 129, 136, 141, 147, 155, 157, 158, 171, 186, 191, 198, 209, 214, 221, 233, 235, 237, 238, 276, 289, 294, 313, 328, 333, 338, 339, 347, 351, 361, 383, 387, 416, 419, 436, 446, 468, 474, 506, 537, 540, 542, 543, 569, 576, 773, 787, 881, 894, 941, 945], "ζ = 1/4*": [15, 15, 25, 41, 46, 50, 60, 72, 82, 83, 87, 90, 93, 96, 105, 119, 130, 135, 141, 147, 155, 157, 159, 170, 185, 191, 198, 208, 214, 222, 234, 234, 237, 238, 276, 289, 294, 313, 328, 333, 338, 339, 347, 351, 361, 383, 387, 416, 419, 436, 446, 468, 474, 506, 537, 540, 542, 543, 569, 576, 772, 788, 883, 892, 942, 945], "ζ = 1/2": [24, 24, 41, 42, 42, 43, 60, 61, 82, 84, 86, 90, 93, 96, 106, 119, 130, 135, 142, 146, 155, 157, 160, 169, 185, 191, 198, 207, 214, 222, 234, 234, 236, 238, 276, 289, 294, 314, 328, 333, 338, 339, 347, 351, 361, 383, 387, 416, 418, 436, 446, 468, 474, 506, 537, 540, 542, 543, 569, 576, 771, 788, 886, 889, 942, 944]}, "(0, ζ, 0)": {"ζ = 0": [0, 0, 0, 41, 49, 56, 59, 61, 80, 82, 86, 92, 95, 96, 104, 120, 129, 131, 143, 147, 155, 157, 158, 181, 182, 191, 198, 214, 216, 221, 232, 237, 238, 271, 289, 294, 307, 324, 333, 337, 338, 347, 349, 358, 361, 383, 416, 418, 419, 431, 439, 446, 468, 506, 537, 540, 542, 559, 576, 733, 773, 787, 868, 881, 895, 945], "ζ = 1/4*": [33, 44, 45, 48, 53, 55, 58, 62, 77, 81, 84, 108, 114, 114, 115, 116, 122, 137, 150, 150, 152, 160, 165, 181, 184, 201, 210, 220, 220, 229, 236, 248, 262, 280, 292, 298, 306, 309, 318, 324, 329, 339, 349, 355, 362, 390, 399, 406, 409, 419, 434, 445, 458, 498, 536, 559, 562, 579, 639, 743, 768, 780, 869, 879, 893, 926], "ζ = 1/2": [42, 44, 53, 55, 55, 62, 69, 74, 75, 80, 92, 94, 95, 114, 122, 132, 137, 142, 152, 158, 158, 175, 178, 190, 190, 193, 198, 234, 236, 241, 241, 268, 278, 292, 294, 294, 296, 298, 305, 311, 314, 332, 345, 356, 371, 384, 394, 397, 403, 407, 434, 444, 453, 491, 534, 560, 578, 578, 733, 736, 762, 762, 874, 875, 900, 900]}, "(0, 0, ζ)": {"ζ = 0": [0, 0, 0, 41, 50, 55, 59, 61, 80, 81, 86, 91, 92, 95, 106, 120, 129, 131, 141, 147, 155, 157, 158, 171, 181, 197, 198, 209, 214, 221, 232, 233, 237, 276, 280, 289, 313, 324, 333, 335, 337, 347, 351, 361, 363, 387, 387, 416, 418, 436, 446, 465, 487, 506, 537, 540, 540, 546, 559, 736, 773, 787, 868, 881, 894, 945], "ζ = 1/4*": [34, 42, 43, 50, 50, 52, 62, 62, 78, 81, 83, 91, 113, 114, 118, 122, 136, 136, 139, 145, 160, 162, 164, 172, 178, 197, 210, 213, 228, 234, 236, 239, 253, 279, 287, 291, 303, 309, 315, 325, 334, 338, 340, 363, 383, 386, 387, 391, 410, 420, 431, 439, 514, 519, 538, 541, 541, 550, 648, 745, 768, 780, 869, 879, 893, 927], "ζ = 1/2": [46, 46, 54, 54, 65, 65, 70, 70, 73, 73, 84, 84, 103, 103, 128, 128, 149, 149, 154, 154, 166, 166, 179, 179, 183, 183, 218, 218, 250, 250, 251, 251, 263, 263, 285, 285, 298, 298, 307, 307, 328, 328, 346, 346, 384, 384, 390, 390, 416, 416, 417, 417, 524, 524, 539, 539, 549, 549, 736, 736, 764, 764, 874, 874, 901, 901]}}, "density_of_states": {"bin_width_cm-1": 50, "percent_of_modes": [5, 13, 11, 9, 10, 7, 10, 7, 7, 1, 5, 3, 0, 1, 3, 3, 0, 5, 1]}, "mean_frequency_cm-1": 317, "mean_frequency_by_element_cm-1": {"Cs": 63, "Bi": 98, "Nb": 254, "O": 403}, "debye_temperature_of_the_mean_frequency_K": 608, "widest_gap_cm-1": 80, "branch_groups": [{"branches": 62, "range_cm-1": [0, 788], "kinetic_energy_percent": {"O": 62, "Nb": 19}}, {"branches": 4, "range_cm-1": [868, 945], "kinetic_energy_percent": {"O": 89, "Nb": 11}}], "zero_point_energy_meV_per_atom": 59.0, "vibrational_free_energy_meV_per_atom": {"50 K": 58, "100 K": 55, "200 K": 42, "298 K": 20, "600 K": -84, "1000 K": -279}, "vibrational_entropy_J_per_K_mol_atoms": {"50 K": 3.1, "100 K": 8.3, "200 K": 17.7, "298 K": 25.0, "600 K": 40.3, "1000 K": 52.5}, "isochoric_heat_capacity_J_per_K_mol_atoms": {"50 K": 5.1, "100 K": 10.3, "200 K": 16.7, "298 K": 19.9, "600 K": 23.3, "1000 K": 24.3}, "isochoric_specific_heat_at_298_K_J_per_g_K": 0.342, "mean_on_site_force_constant_N_per_m": {"Cs": 36, "Bi": 189, "Nb": 541, "O": 201}, "rms_displacement_along_one_axis_at_298_K_Å": {"Cs": 0.135, "Bi": 0.09, "Nb": 0.07, "O": 0.099}, "rms_displacement_along_one_axis_at_0_K_Å": {"Cs": 0.047, "Bi": 0.033, "Nb": 0.033, "O": 0.061}, "rms_displacement_by_axis_at_298_K_Å": {"Cs": {"a": 0.163, "b": 0.116, "c": 0.122}, "Bi": {"a": 0.109, "b": 0.083, "c": 0.074}, "Nb": {"a": 0.077, "b": 0.066, "c": 0.066}, "O": {"a": 0.102, "b": 0.097, "c": 0.098}}}, "structure": {"cell": {"a": 11.539, "b": 5.417, "c": 5.495}, "sites": [["Cs", "2a", 0, 0.2426, 0], ["Bi", "2b", 0.5, 0.223, 0.0585], ["Nb", "4c", 0.2932, 0.2543, 0.4933], ["O", "2b", 0.5, 0.1773, 0.4547], ["O", "4c", 0.1409, 0.2752, 0.4968], ["O", "4c", 0.3169, 0.0547, 0.1737], ["O", "4c", 0.3409, 0.4664, 0.7626]], "relaxed_in": "r²SCAN", "starting_structure": "a calculated one from the Materials Project"}, "ground_state": {"method": "r²SCAN", "program": "dft", "energy_above_hull_meV_per_atom": 0, "magnetic_order": "none"}, "notes_on_the_results": {"notes": ["For the interpolation, each force constant, apart from the dipoles' part, which is summed by Ewald's method, is shared among its pair's periodic images, with weights that fall as the seventh power of their distance, and the shares are then adjusted to meet Born and Huang's conditions of rotational invariance and zero stress. That leaves the modes at the superlattice's own wavevectors as they were calculated.", "Calculated apart, the lowest mode is 28 cm⁻¹ at q = (0, 1/5, 0), where the interpolation gives 27, and 23 cm⁻¹ at q = (0, 0, 1/6), where the interpolation gives 23.", "The optical frequencies at Γ are without the shift of the longitudinal modes, which takes none above the highest.", "The zone's boundary is listed only where a wave doubles the cell. The softest mode there has 46% of its kinetic energy on Bi, 34% on Nb and 20% on O, and moves the atoms mostly along c.", "The dispersion's lines are in the reciprocal axes of the conventional cell, and run from Γ up to the wave that doubles the primitive cell. A point with * is interpolated, which is least sure for the lowest branches, and can make a real mode imaginary, or an imaginary one real. At ζ = 0 the longitudinal modes have their shift for that direction.", "The remaining notes are on the crystal's structure and ground state.", "Without spin–orbit coupling, a wide gap in r²SCAN of an oxide of Bi is typically within about 10% of the measured edge of absorption."]}, "run_times": {"this_property": ["r²SCAN single point, 3 runs (22 atoms): from 26 s (64 k-points) to 51 s (90 k-points) on 4 vCPUs (AMD EPYC), summing to 1.9 min.", "r²SCAN single point, 194 runs: from 13 s (22 atoms, 64 k-points) to 3.4 min (132 atoms, 15 k-points) on 16 vCPUs, summing to 2.7 h.", "r²SCAN DFPT permittivity and Born charges with their ground state (22 atoms, 36 k-points, further k-points of its own for the field's response): 26 s on 16 vCPUs (AMD EPYC).", "phonopy, phonon spectrum and thermal properties from given force constants (22 atoms): 4 s on 4 vCPUs (AMD EPYC).", "phonopy, phonon spectrum and thermal properties from given force constants (22 atoms): 24 s on 1 vCPU (Intel Xeon).", "phonopy, phonon density of states from given force constants (22 atoms): 5 s on 1 vCPU (Intel Xeon).", "phonopy, phonon dispersion from given force constants (22 atoms): 1 s on 1 vCPU (Intel Xeon).", "Together these used 44 vCPU-hours."]}}